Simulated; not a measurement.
{"formula": "Mg2Pb", "space_group": "Fm-3m", "property": "the elastic constants, and the bulk, shear and Young's moduli", "method": {"name": "small strains, starting from the crystal as relaxed in OFR2", "program": "VASP 6.6.1", "run_in": "OFR2", "as_run": ["VASP strained the relaxed crystal, in OFR2."], "in_general": "The cell is strained slightly along each independent direction, its atoms are relaxed, and the elastic constants are read from the stresses, in the ground state's own method and magnetic order. The moduli are Hill's means for a dense polycrystal at 0 K. They say how a perfect crystal gives at first, and nothing of when it yields or breaks. Our DFT code, VASP or ABINIT gives the forces and stresses, and our own scripts fit the constants to them. Outside our DFT code they also relax the atoms, and they correct VASP's stress for its cutoff."}, "notes": ["VASP strained the relaxed crystal, in OFR2."], "values": {"bulk_modulus_in_GPa": 41, "shear_modulus_in_GPa": 32, "Young's_modulus_in_GPa": 75}, "structure": {"cell": {"a": 6.775}, "sites": [["Mg", "8c", 0.25, 0.25, 0.25], ["Pb", "4a", 0, 0, 0]], "relaxed_in": "OFR2", "starting_structure": "a measured one from the Crystallography Open Database"}, "notes_on_the_results": {"notes": ["Elastic constants in GPa (atoms relaxed under strains of about 1%): C₁₁ = 75.8, C₁₂ = 23.0, C₄₄ = 35.8.", "A polycrystal, by Hill's mean: bulk modulus 40.6 GPa, shear modulus 31.7 GPa, Young's modulus 75.5 GPa, Poisson's ratio 0.19."]}, "run_times": {"this_calculation": ["The learned potential PET-OMat, finite-difference Hessian to precondition DFT's relaxation, 2 runs (3 atoms): 11 s each on 4 vCPUs (AMD EPYC).", "VASP, OFR2 relaxation in a fixed cell for the elastic constants, 2 runs (3 atoms, 16×16×16 k-mesh, 2 steps): 13 to 16 min each on 32 vCPUs (AMD EPYC).", "Together these used 16 vCPU-hours."]}}